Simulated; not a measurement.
{"formula": "Li2SrSiO4", "space_group": "P3_121", "property": "Seebeck coefficient against doping and temperature", "of": {"carriers": "holes"}, "method": {"name": "Boltzmann equation at a constant relaxation time, on r²SCAN's bands with spin–orbit coupling", "program": "The DFT code and BoltzTraP2 26.3.1", "known_error": "In our only tests with gaps over 1 eV in r²SCAN, on three oxides and TiCoSb, whose gaps reach 2.2 eV, it fell short of all 14 measured coefficients, typically by a third. Our checks add no k-points between the lines that a note describes, so a value can occasionally be off by several times what they show, above all where many bands cross near an edge, as in a supercell."}, "notes": ["Each mass is that of one parabolic band with as many holes and the same conductivity or Seebeck coefficient.", "The values without an axis are for grains of all orientations side by side.", "While one sign of carrier conducts, the coefficient depends on how the relaxation time changes with energy, and not on its length. The second set of values has scattering in proportion to the density of states, which in doped crystals missed measurements by more, nearly always falling short, and sometimes had the wrong sign.", "Doping only moves the Fermi level in the static crystal's bands, which is crude at 10²¹ per cm³. Phonon drag and polarons are left out, and whether the crystal can be so doped or so heated isn't calculated.", "The remaining notes are on the crystal's structure and ground state.", "The gap in r²SCAN is typically 20 to 30% too narrow, by our tests."], "caution": "Some of these results are doubtful; see the notes after them.", "structure": {"cell": {"a": 5.014, "c": 12.435}, "sites": [["Li", "6c", 0.0724, 0.4093, 0.4208], ["Sr", "3a", 0.4178, 0, "1/3"], ["Si", "3b", 0.2778, 0, "5/6"], ["O", "6c", 0.0352, 0.4856, 0.0602], ["O", "6c", 0.0679, 0.7612, 0.4963]], "relaxed_in": "r²SCAN", "starting_structure": "a calculated one from the Materials Project"}, "values": {"net_doping_per_cm3": [1e+18, 1e+19, 1e+20, 1e+21], "seebeck_coefficient_microvolt_per_K": {"300 K": [742, 544, 347, 158], "600 K": [842, 643, 446, 252], "900 K": [891, 693, 495, 298]}, "seebeck_coefficient_with_scattering_by_density_of_states_microvolt_per_K": {"300 K": [688, 490, 292, 101], "600 K": [787, 589, 391, 197], "900 K": [848, 650, 452, 257]}, "seebeck_coefficient_by_axis_microvolt_per_K": {"a": {"300 K": [746, 548, 351, 164], "600 K": [851, 652, 455, 262], "900 K": [898, 700, 501, 305]}, "c": {"300 K": [738, 539, 342, 150], "600 K": [829, 631, 433, 238], "900 K": [881, 682, 484, 288]}}, "conductivity_over_relaxation_time_1e18_per_ohm_m_s": {"300 K": [0.0043, 0.043, 0.42, 3.5], "600 K": [0.0022, 0.022, 0.22, 2.0], "900 K": [0.0015, 0.015, 0.15, 1.5]}, "conductivity_over_relaxation_time_by_axis_1e18_per_ohm_m_s": {"a": {"300 K": [0.0036, 0.035, 0.35, 2.9], "600 K": [0.0019, 0.019, 0.19, 1.8], "900 K": [0.0014, 0.014, 0.14, 1.3]}, "c": {"300 K": [0.0058, 0.058, 0.57, 4.7], "600 K": [0.0027, 0.027, 0.27, 2.5], "900 K": [0.0018, 0.018, 0.18, 1.7]}}, "fermi_level_below_the_valence_band_top_eV": {"300 K": [-0.17, -0.11, -0.05, 0.02], "600 K": [-0.41, -0.29, -0.17, -0.05], "900 K": [-0.67, -0.49, -0.31, -0.13]}, "conductivity_mass_in_electron_masses": {"300 K": [6.5, 6.5, 6.7, 8.1], "600 K": [13, 13, 13, 14], "900 K": [18, 18, 18, 19]}, "seebeck_mass_in_electron_masses": {"300 K": [6.9, 6.9, 6.8, 6.6], "600 K": [7.4, 7.4, 7.4, 7.4], "900 K": [7.2, 7.2, 7.2, 7.2]}, "highest_power_factor_over_relaxation_time_1e10_W_per_m_K2_s": {"300 K": 8.9, "600 K": 13, "900 K": 13}, "doping_at_that_power_factor_per_cm3": {"300 K": 7e+20, "600 K": 1e+21, "900 K": 1e+21}, "seebeck_coefficient_at_that_power_factor_microvolt_per_K": {"300 K": 184, "600 K": 252, "900 K": 298}, "gap_of_these_bands_eV": 5.38}, "ground_state": {"method": "r²SCAN", "program": "dft", "energy_above_hull_meV_per_atom": 0, "magnetic_order": "none"}, "notes_on_the_results": {"notes": ["The holes are so heavy that they may hop rather than move in bands, which the calculation assumes.", "The bands have a gap of 5.38 eV, against a gap of 5.38 eV without spin–orbit coupling.", "The sums count the calculated bands' states within 1.2 eV of the band edges, with BoltzTraP2's limit on the Fermi function's argument (fd._FD_XMAX) set to 60. For the second set, our script finds the mean squared velocity at each energy in bins of 0.005 meV, on up to eight randomly shifted k-meshes.", "BoltzTraP2 interpolated the bands from 451 k-points that symmetry leaves distinct, and misses further points near the edges by about 1 meV. The crystal's lattice planes lie up to 12.4 Å apart, so each k-point near a band edge was put on a line of 16 across the zone, at right angles to those planes. As a check, the sums were repeated with lines of half as many, and with a Fourier series that is smoother from one line to the next, each time with other random shifts. That changes the given tables of Seebeck coefficients and conductivities by 3% or less, with a coefficient's size taken as at least 86 μV/K and at most 500.", "The highest power factor is sought among the dopings of 10¹⁷ to 10²¹ per cm³ that give the coefficient the carriers' own sign, and leave the Fermi level within 0.5 eV of the gap. At 600 and 900 K it is still rising at one of those limits."]}, "run_times": {"this_property": ["r²SCAN+SOC single point with band energies, 3 runs (24 atoms, 50 k-points): from 14 s (bands at 6 k-points) to 41 s (bands at 64 k-points) on 16 vCPUs (AMD EPYC), summing to 70 s.", "r²SCAN+SOC single point with band energies, 2 runs (24 atoms, 50 k-points, bands at 204 k-points): 2.1 to 2.5 min each on 16 vCPUs (Intel Xeon).", "BoltzTraP2, band interpolation and Boltzmann transport, 3 runs (24 atoms, 40 bands): from 55 s (231 irreducible k-points) to 90 s (451 irreducible k-points) on 4 vCPUs (AMD EPYC), summing to 3.4 min.", "Together these used 1.8 vCPU-hours."]}}